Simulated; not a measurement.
{"formula": "KIrZnH6", "space_group": "P312", "property": "orbital make-up of the electronic states", "method": {"name": "r²SCAN, with Löwdin's projections of the states", "program": "our DFT code", "known_error": "In our tests on 61 crystals, our DFT code and VASP agreed within 0.05 eV on a centre and 1 point on a share nine times in ten, but another choice of orbitals often changes a share by 10 to 60% of itself, and typically moves a centre by 0.1 eV, or by 0.3 for an early metal's d and 0.7 for a metal's p."}, "notes": ["Our DFT code projects the states on free atoms' orbitals, made orthogonal by Löwdin's method, and our own script averages over energy, so counts and shares are approximate.", "A shell's centre is the mean energy of the middle 80% of its filled states, over all its element's atoms, and its marks are the means around their 10% and 90% points. Its count includes its share of the bonds, so a formally empty shell has one too.", "In our tests against measurement (in arXiv:1505.05245 and arXiv:2007.11150), r²SCAN put the d states of Zn and Cd 1.6 to 3.2 eV too high.", "Energies are from the valence-band top, and states are counted down to −12 eV, or −17 for K 3p and Zn 3d. A shell may have gaps between its marks, so its centre is a mean and needn't be a level. Weight in a distant band can pull a mark far out, and the centre too.", "The shares of the highest filled and the lowest empty state are means over any states that are degenerate with them. Those within 0.3 eV can differ, since a flatter band nearby can outweigh that state.", "These states are calculated without spin–orbit coupling, which would split Ir 5d.", "The remaining notes are on the crystal's structure and ground state.", "The gap in r²SCAN is typically 20 to 30% too narrow, by our tests.", "With spin–orbit coupling a gap in r²SCAN is usually too narrow, so it needn't be nearer the real one than the gap without."], "caution": "Some of these results are doubtful; see the notes after them.", "structure": {"cell": {"a": 4.606, "c": 5.842}, "sites": [["K", "1a", 0, 0, 0], ["Ir", "1d", "1/3", "2/3", 0.5], ["Zn", "1f", "2/3", "1/3", 0.5], ["H", "6l", 0.0491, 0.3747, 0.3291]], "relaxed_in": "r²SCAN", "starting_structure": "a calculated one from the Alexandria database"}, "values": {"filled_shells": {"K 3p": {"electrons_per_atom": 6.0, "centre_eV": -13.11, "lower_mark_eV": -13.2, "upper_mark_eV": -13.0}, "Ir 5d": {"electrons_per_atom": 8.1, "centre_eV": -1.69, "lower_mark_eV": -5.1, "upper_mark_eV": -0.4}, "Zn 3d": {"electrons_per_atom": 10.0, "centre_eV": -5.52, "lower_mark_eV": -6.1, "upper_mark_eV": -4.4}, "H 1s": {"electrons_per_atom": 1.3, "centre_eV": -3.18, "lower_mark_eV": -6.5, "upper_mark_eV": -0.7}}, "shares_within_0.3_eV_of_the_valence_band_top_percent": {"H 1s": 62, "Ir 5d": 30, "Zn 3d": 4, "the rest": 3}, "shares_within_0.3_eV_of_the_conduction_band_bottom_percent": {"H 1s": 26, "Ir 5d": 25, "the rest": 49}, "shares_of_the_highest_filled_state_percent": {"H 1s": 87, "Zn 3d": 6, "Ir 5d": 3, "the rest": 4}, "shares_of_the_lowest_empty_state_percent": {"H 1s": 29, "Ir 5d": 25, "the rest": 46}}, "ground_state": {"method": "r²SCAN", "program": "our DFT code", "energy_above_hull_meV_per_atom": 0, "magnetic_order": "none"}, "notes_on_the_results": {"notes": ["The highest energy at which K 3p holds most of the states is −13.00 eV, and the next band begins 5.00 eV above that.", "The rest of the states lies in shells that aren't named, such as most elements' outer s, or in no orbital, as between the atoms. At the conduction-band bottom it is so large that the named shells are a poor description. Most metals' empty p shells aren't projected on, so their neighbours' counts and shares take in part of that weight."]}, "run_times": {"this_property": ["Our DFT code, r²SCAN single point with density of states (9 atoms, 245 k-points, 1,960-point k-mesh for the density of states): 12 s on 16 vCPUs (Intel Xeon)."]}}